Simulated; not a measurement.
{"formula": "CsPF6", "space_group": "R-3", "property": "refractive index and optical absorption", "method": {"name": "r²SCAN by independent particles, moved to HSE06's gap, without excitons, local fields, phonons or spin–orbit coupling", "program": "dft", "known_error": "In our tests on 54 crystals with direct gaps over 1.2 eV, it missed the refractive index measured below the gap by 3% on average, while Abbe numbers were about a quarter too high, and absorption near the edge was often only half the measured."}, "notes": ["The onsets rest on HSE06's gap, which is too narrow in such halides, and leave out excitons, which lower a real edge and so take back part of that error. In our tests on five, that gap lay from 1.5 eV under the measured edge of absorption to 0.3 above it.", "The remaining notes are on the crystal's structure and ground state.", "The gap of a halide in r²SCAN is typically 25 to 35% too narrow, by our tests."], "values": {"refractive_index_at_long_wavelengths": 1.4, "electronic_permittivity": 1.96, "refractive_index_at_589_nm": 1.4, "refractive_index_at_589_nm_by_polarisation": {"across c": 1.4, "along c": 1.41}, "birefringence_at_long_wavelengths": 0.005, "birefringence_at_589_nm": 0.005, "abbe_number": 120, "onset_of_direct_absorption_at_1_per_μm_eV": 10.79, "onset_above_band_gap_eV": 0.8, "onset_of_direct_absorption_at_10_per_μm_eV": 11.29, "direct_absorption_at_589_nm_per_μm": 0, "efficiency_of_an_ideal_solar_cell_0.5_μm_thick_by_direct_absorption_percent": 0.0}, "structure": {"cell": {"a": 7.555, "c": 7.81}, "sites": [["Cs", "3a", 0, 0, 0], ["P", "3b", 0, 0, 0.5], ["F", "18f", 0.0495, 0.194, 0.62]], "relaxed_in": "r²SCAN", "starting_structure": "a calculated one from the Alexandria database"}, "ground_state": {"method": "r²SCAN", "program": "dft", "energy_above_hull_meV_per_atom": 0, "magnetic_order": "none"}, "notes_on_the_results": {"notes": ["Every transition is moved up by 1.42 eV, which makes the least direct gap 10.01 eV, as in HSE06. The band gap in HSE06 is 9.99 eV, and without phonons nothing is absorbed between the two.", "The transition across r²SCAN's least direct gap, at Γ, is forbidden or nearly so: its Kane energy 2|p|²/m is under 0.01 eV. The first transition at that point whose mean Kane energy is 1 eV or more lies 0.79 eV higher.", "Direct absorption that is under 1 per μm, but can still matter in a thick piece, begins at the least direct gap of 10.01 eV.", "Some polarisation reaches 1 per μm at 10.77 eV, and at 10.89 eV all of them do, a spread of 0.12 eV. By axis, it is first reached at 10.77 eV across c and 10.89 eV along c.", "Up to 17 eV, the mean ε₂, smoothed by 0.1 eV, has peaks of 1.5 at 12.7 eV and 3.0 at 16.0 eV."]}, "run_times": {"this_property": ["HSE06 single point with band energies (8 atoms, 54 k-points, bands at 3 k-points): 16 s on 16 vCPUs (Intel Xeon).", "r²SCAN single point with independent-particle optics (8 atoms, 128 k-points, 63 bands, k·p interpolation between the k-points): 36 s on 4 vCPUs (Intel Xeon).", "r²SCAN single point with independent-particle optics (8 atoms, 128 k-points, 1 k-point for the optics, 24 empty bands): 10 s on 4 vCPUs (Intel Xeon).", "Together these used 7.3 vCPU-minutes."]}}